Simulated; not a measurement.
{"formula": "K2Pb2Ge2O7", "space_group": "P-3", "property": "orbital make-up of the electronic states", "method": {"name": "r²SCAN, with Löwdin's projections of the states", "program": "our DFT code", "known_error": "In our tests on 61 crystals, our DFT code and VASP agreed within 0.05 eV on a centre and 1 point on a share nine times in ten, but another choice of orbitals often changes a share by 10 to 60% of itself, and typically moves a centre by 0.1 eV, or by 0.3 for an early metal's d and 0.7 for a metal's p."}, "notes": ["Our DFT code projects the states on free atoms' orbitals, made orthogonal by Löwdin's method, and our own script averages over energy, so counts and shares are approximate.", "A shell's centre is the mean energy of the middle 80% of its filled states, over all its element's atoms, and its marks are the means around their 10% and 90% points. Its count includes its share of the bonds, so a formally empty shell has one too.", "What a shell has below the lowest energy that is counted, as in the 2s bands of N, O and F, is left out, so its count can be short.", "Energies are from the valence-band top, and states are counted down to −12 eV, or −17 for K 3p, Pb 6s and Ge 4s. A shell may have gaps between its marks, so its centre is a mean and needn't be a level. Weight in a distant band can pull a mark far out, and the centre too.", "The shares of the highest filled and the lowest empty state are means over any states that are degenerate with them. Those within 0.3 eV can differ, since a flatter band nearby can outweigh that state.", "The rest of the states lies in shells that aren't named, such as most elements' outer s, or in no orbital, as between the atoms. Most metals' empty p shells aren't projected on, so their neighbours' counts and shares take in part of that weight.", "These states are calculated without spin–orbit coupling, which would split Pb 6p.", "The remaining notes are on the crystal's structure and ground state.", "The gap in r²SCAN is typically 20 to 30% too narrow, by our tests."], "values": {"filled_shells": {"K 3p": {"electrons_per_atom": 6.0, "centre_eV": -11.43, "lower_mark_eV": -11.6, "upper_mark_eV": -11.3}, "Pb 6s": {"electrons_per_atom": 1.6, "centre_eV": -5.29, "lower_mark_eV": -7.6, "upper_mark_eV": -0.3}, "Pb 6p": {"electrons_per_atom": 1.2, "centre_eV": -2.16, "lower_mark_eV": -4.6, "upper_mark_eV": -0.3}, "Ge 4s": {"electrons_per_atom": 0.5, "centre_eV": -6.8, "lower_mark_eV": -9.1, "upper_mark_eV": -4.7}, "Ge 4p": {"electrons_per_atom": 1.0, "centre_eV": -3.64, "lower_mark_eV": -6.2, "upper_mark_eV": -2.2}, "O 2p": {"electrons_per_atom": 5.0, "centre_eV": -1.94, "lower_mark_eV": -5.3, "upper_mark_eV": -0.6}}, "shares_within_0.3_eV_of_the_valence_band_top_percent": {"O 2p": 65, "Pb 6s": 18, "Pb 6p": 14, "the rest": 3}, "shares_within_0.3_eV_of_the_conduction_band_bottom_percent": {"Pb 6p": 70, "O 2p": 17, "Ge 4s": 1, "Ge 4p": 1, "the rest": 11}, "shares_of_the_highest_filled_state_percent": {"O 2p": 68, "Pb 6s": 21, "Pb 6p": 8, "Ge 4p": 2, "the rest": 1}, "shares_of_the_lowest_empty_state_percent": {"Pb 6p": 72, "O 2p": 15, "Ge 4s": 1, "Ge 4p": 1, "the rest": 11}}, "structure": {"cell": {"a": 5.786, "c": 7.911}, "sites": [["K", "2d", "1/3", "2/3", 0.4241], ["Pb", "2d", "1/3", "2/3", 0.8816], ["Ge", "2c", 0, 0, 0.2255], ["O", "1a", 0, 0, 0], ["O", "6g", 0.1156, 0.3274, 0.708]], "relaxed_in": "r²SCAN", "starting_structure": "a calculated one from the Materials Project"}, "ground_state": {"method": "r²SCAN", "program": "our DFT code", "energy_above_hull_meV_per_atom": 0, "magnetic_order": "none"}, "notes_on_the_results": {"notes": ["The highest energy at which K 3p holds most of the states is −11.25 eV, and the next band begins 2.90 eV above that."]}, "run_times": {"this_property": ["Our DFT code, r²SCAN single point with density of states (13 atoms, 100 k-points, 847-point k-mesh for the density of states): 16 s on 16 vCPUs (AMD EPYC)."]}}